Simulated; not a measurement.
{"formula": "CrRuGa", "space_group": "I4mm", "property": "optical response and colour of a metal", "method": {"name": "r²SCAN", "program": "dft", "known_error": "In our tests on 21 metals, its reflectance near 633 nm missed the measured one by 4 percentage points in the median, but by 19 to 28 in copper, TiN and AuAl₂, and in an earlier test by 38 in VN."}, "notes": ["The spectrum is that of independent particles, without local fields or spin–orbit coupling. The free electrons' damping isn't calculated, but taken as 0.1 eV. The transitions between bands are smeared by 0.1 eV, and their lifetimes, which would smooth peaks and dips, are left out.", "A reflectance is a flat surface's at normal incidence, and the colour is that of its mirror reflection in daylight. They and ε are means over polarisations. The film is free-standing and has that mean ε, and the sunlight is AM1.5G. The sphere is far smaller than the wavelength, and a value for a range is a mean over photon energy.", "These are the figures of the magnetic order that is given, and can change much with that order. The plasma energy and colour can be far off if the moments are false.", "The lowest plasmon is taken as the first energy at which ε₁ rises through zero with an ε₂ under 2, or under 5 if that zero is sharp. The strongest peak of energy loss can lie far higher. Over 8 eV ε₁ often grazes zero, so the plasmon can be many eV wide, and another zero could have counted. Its energy hasn't been tested against measurement.", "The remaining notes are on the crystal's structure and ground state.", "r²SCAN puts the magnetic metals Cr, Fe and Co too low in energy beside many of their compounds, so one that has been made can seem unstable, most of all where that element is among its competing phases.", "r²SCAN can give a metal moments that are too large, or that the real one lacks, and can choose the wrong order.", "r²SCAN's large moments on Cr made several metals' volumes over 5% too large in our tests."], "values": {"unscreened_plasma_energy_of_free_electrons_eV": 3.68, "polarisation_of_plasmon_and_onset": "across c", "lowest_plasmon_eV": 20.12, "interband_onset_eV": null, "reflectance_percent": {"450 nm": 54, "550 nm": 55, "633 nm": 55, "650 nm": 55}, "permittivity_at_633_nm": {"ε1": 13, "ε2": 29}, "interband_ε2": {"0.5 eV": 25, "0.75 eV": 18, "1 eV": 25, "1.25 eV": 22, "1.5 eV": 24, "2 eV": 30, "3 eV": 21, "5 eV": 11}, "colour_CIELAB": {"L*": 79, "a*": 1, "b*": 1, "C*": 1}, "sunlight_absorbed_by_an_opaque_piece_percent": 46, "daylight_through_a_10_nm_film_percent": 16, "width_of_hyperbolic_range_eV": null, "absorption_of_a_small_sphere_in_water_um2_per_um3": {"400 to 700 nm": 9.7, "700 to 1350 nm": 3.7}, "mean_interband_ε2_from_800_to_2500_nm": 22}, "structure": {"cell": {"a": 3.052, "c": 8.742}, "sites": [["Cr", "2a", 0, 0, 0], ["Ru", "2a", 0, 0, 0.3328], ["Ga", "2a", 0, 0, 0.6719]], "relaxed_in": "r²SCAN", "starting_structure": "a calculated one from the Alexandria database"}, "ground_state": {"method": "r²SCAN", "program": "dft", "energy_above_hull_meV_per_atom": 72, "magnetic_order": "antiferromagnetic"}, "notes_on_the_results": {"notes": ["The free electrons' plasma energy is 3.68 eV (4.1 across c and 2.8 along c). The plasmon is given for light polarised across c, where the crystal conducts best. That polarisation's ε₁ first rises through zero at 0.69 eV, but with an ε₂ of 21 that is too damped to count as a plasmon. The lowest zero that is sharp, or has little loss, is the plasmon at 20.12 eV.", "Up to 8 eV, the mean ε₂ of the transitions between bands has a local peak of 29 at 2.0 eV. For light polarised across c, the ε₂ of the transitions between bands is already over 1 at 0.3 eV, the lowest energy that is looked at, so no onset is given. A clear window, in which it stays under 1 just above the plasmon, is looked for only where the plasmon lies under 5 eV.", "At 633 nm, depending on the polarisation, the reflectance runs from 53 to 58%, a contrast of 5 points.", "The absorption of a small sphere of it in water has no strong, clear peak between 0.5 and 5 eV, but rises to 48 μm² per μm³ by 5 eV. The sphere's plasmon needs ε₁ near −3.5 and a small ε₂.", "From 2.86 eV to 3.94 eV, ε₁ is negative for one polarisation and positive for another, and that is the widest of several such stretches. But to count as hyperbolic it has to be larger in size than ε₂ in both, and no such range is 0.05 eV wide. Within that stretch it comes nearest at 3.76 eV, where ε is −2.8 + 14i across c and 2.1 + 17i along c.", "The order of its spins splits polarisations that the structure makes alike, so its contrast between polarisations and any hyperbolic range may owe something to that order, and aren't given as values."]}, "run_times": {"this_property": ["r²SCAN single point with independent-particle optics (6 atoms, 1,024 k-points, 512-point k-mesh for the optics, 90 bands, k·p interpolation between the k-points, spin-polarised): 3.3 min on 4 vCPUs (Intel Xeon)."]}}